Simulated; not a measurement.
{"formula": "AlBS3", "space_group": "Cmc2_1", "property": "infrared spectrum", "method": {"name": "r²SCAN+rVV10, from the harmonic vibrations at Γ and the Born charges, with the response to a field in r²SCAN", "program": "dft", "known_error": "In our tests of r²SCAN on 200 measured infrared and Raman lines of 41 crystals, half of the frequencies were within 1.6% and nine in ten within 7%, soft ones worst, but no intensity was compared with a measurement."}, "notes": ["By symmetry, the optical modes are 5A2, seen in Raman spectra alone; and 9A1 + 4B1 + 9B2, seen in both Raman and infrared spectra.", "Only a few kinds of bond are examined in naming a mode's motion, so it may also stretch others.", "The lines are at their harmonic, transverse frequencies. Stability away from Γ wasn't calculated. Intensities are areas, averaged over directions and for a mole of the formula as it's written. A relative one has the largest as 100, and is null where symmetry forbids the line. Brackets give the direction of the field that is absorbed. Only the main shares of the kinetic energy are given.", "The remaining notes are on the crystal's structure and ground state.", "The gap in r²SCAN+rVV10 is typically 20 to 30% too narrow, by our tests."], "values": {"infrared_active_lines": 22, "strongest_line_cm-1": 459, "its_intensity_km_per_mol": 807, "total_intensity_km_per_mol": 2511, "highest_polar_longitudinal_frequency_cm-1": 787, "lines": [{"frequency_cm-1": 88, "symmetry": "A2", "relative_intensity": null, "raman_active": true, "kinetic_energy": "S 68%, Al 24%"}, {"frequency_cm-1": 109, "symmetry": "B2 (∥ b)", "relative_intensity": 0, "raman_active": true, "kinetic_energy": "S 74%, Al 15%"}, {"frequency_cm-1": 165, "symmetry": "A1 (∥ c)", "relative_intensity": 0, "raman_active": true, "kinetic_energy": "S 81%, B 15%"}, {"frequency_cm-1": 194, "symmetry": "A1 (∥ c)", "relative_intensity": 0, "raman_active": true, "kinetic_energy": "S 85%"}, {"frequency_cm-1": 198, "symmetry": "A2", "relative_intensity": null, "raman_active": true, "kinetic_energy": "S 74%, Al 19%"}, {"frequency_cm-1": 207, "symmetry": "B1 (∥ a)", "relative_intensity": 3, "raman_active": true, "kinetic_energy": "S 83%"}, {"frequency_cm-1": 233, "symmetry": "A1 (∥ c)", "relative_intensity": 2, "raman_active": true, "kinetic_energy": "S 73%, Al 24%"}, {"frequency_cm-1": 235, "symmetry": "B1 (∥ a)", "relative_intensity": 8, "raman_active": true, "kinetic_energy": "S 88%"}, {"frequency_cm-1": 236, "symmetry": "A2", "relative_intensity": null, "raman_active": true, "kinetic_energy": "S 98%"}, {"frequency_cm-1": 240, "symmetry": "B2 (∥ b)", "relative_intensity": 0, "raman_active": true, "kinetic_energy": "S 89%"}, {"frequency_cm-1": 262, "symmetry": "B2 (∥ b)", "relative_intensity": 2, "raman_active": true, "kinetic_energy": "S 71%, Al 23%"}, {"frequency_cm-1": 268, "symmetry": "A1 (∥ c)", "relative_intensity": 13, "raman_active": true, "kinetic_energy": "Al 51%, S 45%"}, {"frequency_cm-1": 346, "symmetry": "B2 (∥ b)", "relative_intensity": 7, "raman_active": true, "kinetic_energy": "Al 62%, S 37%"}, {"frequency_cm-1": 359, "symmetry": "A1 (∥ c)", "relative_intensity": 31, "raman_active": true, "kinetic_energy": "S 63%, Al 34%"}, {"frequency_cm-1": 376, "symmetry": "B2 (∥ b)", "relative_intensity": 0, "raman_active": true, "kinetic_energy": "S 76%, Al 22%"}, {"frequency_cm-1": 394, "symmetry": "A2", "relative_intensity": null, "raman_active": true, "kinetic_energy": "Al 50%, S 41%"}, {"frequency_cm-1": 398, "symmetry": "B1 (∥ a)", "relative_intensity": 14, "raman_active": true, "kinetic_energy": "Al 52%, S 37%"}, {"frequency_cm-1": 399, "symmetry": "B2 (∥ b)", "relative_intensity": 5, "raman_active": true, "kinetic_energy": "S 87%"}, {"frequency_cm-1": 409, "symmetry": "A1 (∥ c)", "relative_intensity": 9, "raman_active": true, "kinetic_energy": "S 87%"}, {"frequency_cm-1": 458, "symmetry": "A2", "relative_intensity": null, "raman_active": true, "kinetic_energy": "B 75%, S 20%", "motion": "stretches B–S"}, {"frequency_cm-1": 459, "symmetry": "B1 (∥ a)", "relative_intensity": 100, "raman_active": true, "kinetic_energy": "B 74%, S 20%", "motion": "stretches B–S"}, {"frequency_cm-1": 468, "symmetry": "B2 (∥ b)", "relative_intensity": 7, "raman_active": true, "kinetic_energy": "S 64%, Al 35%"}, {"frequency_cm-1": 472, "symmetry": "A1 (∥ c)", "relative_intensity": 28, "raman_active": true, "kinetic_energy": "S 62%, Al 36%"}, {"frequency_cm-1": 628, "symmetry": "B2 (∥ b)", "relative_intensity": 22, "raman_active": true, "kinetic_energy": "B 77%, S 20%", "motion": "stretches B–S"}, {"frequency_cm-1": 641, "symmetry": "A1 (∥ c)", "relative_intensity": 3, "raman_active": true, "kinetic_energy": "B 76%, S 20%", "motion": "stretches B–S"}, {"frequency_cm-1": 751, "symmetry": "A1 (∥ c)", "relative_intensity": 57, "raman_active": true, "kinetic_energy": "B 87%", "motion": "stretches B–S"}, {"frequency_cm-1": 775, "symmetry": "B2 (∥ b)", "relative_intensity": 0, "raman_active": true, "kinetic_energy": "B 87%", "motion": "stretches B–S"}]}, "structure": {"cell": {"a": 3.3, "b": 18.433, "c": 5.489}, "sites": [["Al", "4a", 0, 0.1697, 0], ["B", "4a", 0, 0.3781, 0.0597], ["S", "4a", 0, 0.0739, 0.6961], ["S", "4a", 0, 0.2833, 0.2223], ["S", "4a", 0, 0.388, 0.7194]], "relaxed_in": "r²SCAN+rVV10", "starting_structure": "a calculated one from the Alexandria database"}, "ground_state": {"method": "r²SCAN+rVV10", "program": "dft", "energy_above_hull_meV_per_atom": 38, "magnetic_order": "none"}, "notes_on_the_results": {"notes": ["The Born charges, as means over directions and each element's atoms, are 2.86 for Al, 1.68 for B and −1.51 for S. A line's dipole needn't follow from the mean Born charges, since their principal values run from 2.06 to 3.38 for Al, from 0.81 to 2.19 for B and from −2.46 to −0.50 for S."]}, "run_times": {"this_property": ["r²SCAN+rVV10 finite-difference Γ-point phonons with their ground state (10 atoms, 135 k-points): 2.9 min on 16 vCPUs (Intel Xeon).", "r²SCAN DFPT permittivity and Born charges with their ground state (10 atoms, 135 k-points, further k-points of its own for the field's response): 14 s on 16 vCPUs (AMD EPYC).", "Together these used 50 vCPU-minutes."]}}